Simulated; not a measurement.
{"formula": "Co5AlO8", "space_group": "R-3m", "property": "lattice thermal conductivity", "of": {"temperature_K": 300}, "method": {"name": "the phonons' Boltzmann equation with three-phonon, four-phonon and isotope scattering but none by spins, and wave-like tunnelling between branches, on forces from r²SCAN+U", "program": "The DFT code, phono3py 4.13 and FourPhonon 1.3, with our own scripts for the force constants", "known_error": "In our test of r²SCAN near 300 K on 44 crystals that are bonded in three dimensions, it lay typically 13% above single crystals' measured values and 50% above polycrystals', and one in ten was off by a factor of 2. None of those was a metal or a magnet, or held hydrogen."}, "notes": ["The conductivity is a mean over directions, for the perfect lattice as it is at 0 K, whether or not that survives to this temperature.", "The force constants were fitted to the forces in 46 randomly displaced supercells, with Born charges found by perturbation theory with PBEsol+U, on the crystal as relaxed in that, with a U of 3.32 eV on Co.", "The forces are those of the antiferromagnetic state that was calculated, at 0 K. Heat that the spins carry is left out, and so is their scattering of phonons. That scattering would lower the lattice's part, above all where the spins are disordered. In our test at 300 K, MnF₂, MnO and MnTe, and NiO and Fe₂O₃ with a U, came out at 0.7 to 1.4 times their measured conductivities, but Cr₂O₃ at 3.4 times.", "The strongest bonds set the cubic forces' share, which says little of a loosely held atom.", "The carriers' medians are weighted by the heat that each mode carries, and that of the free path needn't be the product of the other two. These medians follow whichever modes still carry the heat, so more scattering can raise them.", "Branches are counted from the lowest at each wavevector.", "The phonons' mesh has 729 wavevectors, and a listed mode's share of the heat is that of all its equivalent wavevectors together. The modes nearest Γ also stand for the longer waves that the mesh misses, so their shares, and those of the lowest frequencies, depend on the mesh.", "Tunnelling between branches is in the conductivity, and is left out of the shares of the heat and of the medians.", "The grains' walls are taken to scatter every phonon. The values by axis within one grain include tunnelling.", "The crystal is taken as perfectly ordered, and any mixing of its elements on one kind of site, as in a solid solution, would usually lower the conductivity, and greatly if their masses differ widely.", "An element's sites are numbered in the order in which the structure lists them.", "The heat capacity and the diffusivity too are the vibrations' alone.", "Wavevectors q are in the reciprocal axes of the conventional cell.", "The remaining notes are on the crystal's structure and ground state.", "In our tests on oxides, the gap in r²SCAN with a U missed measured ones by 0.5 eV on average, and was about as often too wide as too narrow.", "r²SCAN+U can choose the wrong magnetic order, or give one to a crystal that really has none."], "values": {"conductivity_W_per_m_K": 54, "conductivity_by_axis_W_per_m_K": {"a": 54, "b": 54, "c": 53}, "isotopically_pure_conductivity_W_per_m_K": 54, "conductivity_in_100_nm_grains_W_per_m_K": 22, "conductivity_by_axis_within_one_100_nm_grain_W_per_m_K": {"a": 22, "b": 22, "c": 21}, "frequency_below_which_heat_is_carried_in_100_nm_grains_cm-1": {"50%": 138, "90%": 319}, "percent_of_heat_by_the_lowest_three_branches_in_100_nm_grains": 64, "lattice_thermal_diffusivity_mm2_per_s": 18, "isochoric_heat_capacity_MJ_per_m3_K": 3.02, "heat_carriers": {"median_free_path_nm": 180, "median_speed_km_per_s": 4.1, "median_lifetime_ps": 37, "percent_of_heat_capacity_that_carries_half_the_heat": 1.2}, "frequency_below_which_heat_is_carried_cm-1": {"50%": 100, "90%": 260}, "percent_of_heat_by_frequency_cm-1": {"0 to 50": 16, "50 to 100": 35, "100 to 150": 28, "150 to 200": 6, "200 to 250": 3, "250 to 300": 6, "300 to 350": 3, "over 350": 3}, "percent_of_heat_by_branch": {"1": 24, "2": 35, "3": 25, "4": 1, "5": 1, "6": 1, "7 to 42": 14}, "modes_that_carry_the_most_heat": [{"branch": 3, "at": "q = (1/9, 0, 0)", "equivalent_wavevectors": 6, "frequency_cm-1": 59, "speed_km_per_s": 7.9, "lifetime_ps": 110, "percent_of_heat": 5.3}, {"branch": 2, "at": "q = (1/9, 0, 0)", "equivalent_wavevectors": 6, "frequency_cm-1": 31, "speed_km_per_s": 4.2, "lifetime_ps": 260, "percent_of_heat": 3.9}, {"branch": 1, "at": "q = (1/9, 0, 0)", "equivalent_wavevectors": 6, "frequency_cm-1": 28, "speed_km_per_s": 4.0, "lifetime_ps": 220, "percent_of_heat": 2.9}, {"branch": 3, "at": "q = (1/9, 0, 1/3)", "equivalent_wavevectors": 6, "frequency_cm-1": 85, "speed_km_per_s": 7.5, "lifetime_ps": 57, "percent_of_heat": 2.4}, {"branch": 2, "at": "q = (0, 1/9, 1/3)", "equivalent_wavevectors": 6, "frequency_cm-1": 49, "speed_km_per_s": 4.4, "lifetime_ps": 150, "percent_of_heat": 2.3}, {"branch": 3, "at": "q = (0, 1/9, 1/3)", "equivalent_wavevectors": 6, "frequency_cm-1": 80, "speed_km_per_s": 7.2, "lifetime_ps": 54, "percent_of_heat": 2.1}, {"branch": 3, "at": "q = (0, 0, 1/3)", "equivalent_wavevectors": 2, "frequency_cm-1": 64, "speed_km_per_s": 7.9, "lifetime_ps": 100, "percent_of_heat": 2.1}, {"branch": 3, "at": "q = (1/9, 1/9, 1/3)", "equivalent_wavevectors": 12, "frequency_cm-1": 114, "speed_km_per_s": 7.2, "lifetime_ps": 32, "percent_of_heat": 1.9}], "heat_capacity_weighted_anharmonic_linewidth_percent_of_frequency": 0.42, "cubic_forces_at_classical_thermal_displacements_percent_of_harmonic": 13, "four_phonon_percent_of_heat_carrying_phonons_scattering": 3, "tunnelling_percent_of_conductivity": 1}, "structure": {"cell": {"a": 5.738, "c": 13.932}, "sites": [["Co", "6c", 0, 0, 0.3763], ["Co", "9d", 0.5, 0, 0.5], ["Al", "3a", 0, 0, 0], ["O", "6c", 0, 0, 0.2363], ["O", "18h", 0.1473, 0.8527, 0.0868]], "relaxed_in": "r²SCAN+U (U = 2.3 eV on Co)", "starting_structure": "a guess, made by putting other elements into another crystal's structure, and relaxing or resizing it with learned potentials"}, "ground_state": {"method": "r²SCAN+U", "program": "dft", "energy_above_hull_meV_per_atom": 0, "magnetic_order": "antiferromagnetic"}, "notes_on_the_results": {"notes": ["The conductivity would be 3% higher without four-phonon scattering, and 1% lower in the relaxation-time approximation.", "Our own correction for the longest sound waves, which phono3py's mesh samples poorly, gives 12% of the conductivity.", "By the fitted force constants, the lowest optical mode at Γ is 202 cm⁻¹, moving the atoms mostly along c, with 93% of its kinetic energy on Co (93% on Co1); and the lowest mode of the waves that double the cell, at q = (0, 0, 3/2), is 110 cm⁻¹, moving the atoms mostly perpendicular to c, with 73% of its kinetic energy on Co (50% on Co2 and 24% on Co1) and 27% on O (18% on O2). A mode can be low because its atoms are heavy, so these shares needn't show which atom is held most loosely.", "A separate calculation of its harmonic spectrum, by frozen waves, found no imaginary mode at its own wavevectors."]}, "run_times": {"this_property": ["Drawing of randomly displaced supercells: 2 s on 4 vCPUs (Intel Xeon).", "r²SCAN+U single point, 50 runs (spin-polarised): from 65 s (84 atoms, 6 k-points) to 8.0 min (140 atoms, 6 k-points) on 16 vCPUs (AMD EPYC), summing to 3.0 h.", "PBEsol+U single point, 2 runs (28 atoms, 32 k-points, spin-polarised): 11 to 13 s each on 4 vCPUs (AMD EPYC).", "PBEsol+U single point (28 atoms, 196 k-points, spin-polarised): 12 s on 16 vCPUs (AMD EPYC).", "PBEsol+U search for the lowest filling of the orbitals (28 atoms, 16 k-points, spin-polarised, light settings): 77 s on 4 vCPUs (AMD EPYC).", "PBEsol+U relaxation (28 atoms, 32 k-points, spin-polarised, 5 steps): 8 s on 16 vCPUs (AMD EPYC).", "PBEsol+U single point with band energies, 3 runs (28 atoms, 196 k-points, spin-polarised): from 15 s (bands at 32 k-points) to 30 s (bands at 41 k-points) on 16 vCPUs (AMD EPYC), summing to 65 s.", "PBEsol+U DFPT permittivity and Born charges with their ground state (28 atoms, 64 k-points, further k-points of its own for the field's response, spin-polarised): 41 s on 16 vCPUs (AMD EPYC).", "phono3py and FourPhonon, phonon Boltzmann transport with three-phonon scattering and randomly sampled four-phonon processes, after a fit of force constants to given forces (14 atoms, 729 three-phonon q-points): 5.7 min on 16 vCPUs (AMD EPYC).", "Together these used 51 vCPU-hours."]}}